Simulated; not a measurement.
{"formula": "Sr3Pd2Sn3", "space_group": "C2/m", "property": "electric field gradients and quadrupole couplings", "method": {"name": "r²SCAN", "program": "our DFT code", "known_error": "In our tests on 74 crystals, 83 quadrupole couplings of various elements lay typically 10% from the measured ones, and within 25% four times in five, though small ones can be far off."}, "notes": ["The gradients are for atoms at rest. Vzz is the tensor's principal value of largest size. A coupling is the size of eQVzz/h, for the isotope's tabulated quadrupole moment Q (Stone, IAEA, INDC(NDS)-0833, 2021). A site's number counts its element's sites in the structure's order.", "Spin–orbit coupling is left out, which can move the gradients at and beside Sn. In our tests it moved some heavy elements' by next to nothing, and Bi's in Bi₂Se₃ by over half.", "The gradient at Pd is what is left of large parts that cancel. In our repeats of gradients over 0.3 × 10²¹ V/m² that passed our other checks, our DFT code's and VASP's sizes differed by over a quarter at 3 of 36 sites of Pd and 12 of 55 of Pt."], "caution": "Some of these results are doubtful; see the notes after them.", "structure": {"cell": {"a": 17.484, "b": 4.7, "c": 5.596, "beta": 100.57}, "sites": [["Sr", "2a", 0, 0, 0], ["Sr", "4i", 0.155, 0, 0.573], ["Pd", "4i", 0.2173, 0, 0.0944], ["Sn", "2d", 0, 0.5, 0.5], ["Sn", "4i", 0.3561, 0, 0.9302]], "relaxed_in": "r²SCAN", "starting_structure": "a calculated one from the Alexandria database"}, "values": {"sites": {"Sr1": {"Vzz_1e21_V_per_m2": 3.99, "asymmetry": 0.18, "isotope": "87Sr", "quadrupole_coupling_size_MHz": 29.4, "highest_NQR_line_MHz": 4.89}, "Sr2": {"Vzz_1e21_V_per_m2": -3.9, "asymmetry": 0.19, "isotope": "87Sr", "quadrupole_coupling_size_MHz": 28.8, "highest_NQR_line_MHz": 4.78}, "Pd": {"Vzz_1e21_V_per_m2": 13.8, "asymmetry": 0.56, "Vzz_axis": "towards a neighbouring Sr", "isotope": "105Pd", "quadrupole_coupling_size_MHz": 221, "highest_NQR_line_MHz": 62.9}, "Sn1": {"Vzz_1e21_V_per_m2": -28.2, "asymmetry": 0.34}, "Sn2": {"Vzz_1e21_V_per_m2": 14.9, "asymmetry": 0.98}}}, "ground_state": {"method": "r²SCAN", "program": "our DFT code", "energy_above_hull_meV_per_atom": 65, "magnetic_order": "none"}, "notes_on_the_results": {"notes": ["By Löwdin's projections, Pd's d orbitals hold 9.38 electrons, and dxy + dx²−y² − (dxz + dyz)/2 − dz² is −0.12, with z along the axis of Vzz. These counts move charge from anions to cations, so they compare only between sites with like neighbours, and to about 0.03 electron. A positive imbalance makes Vzz more positive, but uneven p orbitals, which aren't counted, often outweigh it.", "At Sr1, Sr2, Sn1 and Sn2, a coarser mesh of k-points may change the gradient by up to a quarter, or by 0.04 × 10²¹ V/m² where it is small.", "Where the asymmetry is near 1, Vzz's sign and axis say little.", "The remaining notes are on the crystal's structure and ground state.", "Another structure of this formula, one from Alexandria in space group Cmcm, lies 21 meV per atom below the crystal."]}, "run_times": {"this_property": ["Our DFT code, r²SCAN single point with electric field gradients, 2 runs (8 atoms): 11 s (972 k-points) and 20 s (1,875 k-points) on 16 vCPUs (AMD EPYC).", "Our DFT code, r²SCAN single point (8 atoms, 405 k-points): 10 s on 16 vCPUs (AMD EPYC).", "Together these used 11 vCPU-minutes."]}}